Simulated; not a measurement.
{"formula": "Ni6Pd2N", "space_group": "Fm-3m", "property": "optical response and colour of a metal", "method": {"name": "r²SCAN", "program": "dft", "known_error": "In our tests on 21 metals, its reflectance near 633 nm missed the measured one by 4 percentage points in the median, but by 19 to 28 in copper, TiN and AuAl₂, and in an earlier test by 38 in VN."}, "notes": ["The spectrum is that of independent particles, without local fields or spin–orbit coupling. The free electrons' damping isn't calculated, but taken as 0.1 eV. The transitions between bands are smeared by 0.1 eV, and their lifetimes, which would smooth peaks and dips, are left out.", "A reflectance is a flat surface's at normal incidence, and the colour is that of its mirror reflection in daylight. They and ε are means over polarisations. The film is free-standing and has that mean ε, and the sunlight is AM1.5G. The sphere is far smaller than the wavelength, and a value for a range is a mean over photon energy.", "These are the figures of the magnetic order that is given, and can change much with that order. The plasma energy and colour can be far off if the moments are false.", "The lowest plasmon is taken as the first energy at which ε₁ rises through zero with an ε₂ under 2, or under 5 if that zero is sharp.", "The remaining notes are on the crystal's structure and ground state.", "r²SCAN can give a metal moments that are too large, or that the real one lacks, and can choose the wrong order."], "values": {"unscreened_plasma_energy_of_free_electrons_eV": 3.19, "lowest_plasmon_eV": null, "interband_onset_eV": null, "reflectance_percent": {"450 nm": 61, "550 nm": 61, "633 nm": 65, "650 nm": 66}, "permittivity_at_633_nm": {"ε1": -9.7, "ε2": 23}, "interband_ε2": {"0.5 eV": 101, "0.75 eV": 61, "1 eV": 50, "1.25 eV": 39, "1.5 eV": 35, "2 eV": 23, "3 eV": 11, "5 eV": 6.6}, "plasmonic_quality_−ε1/ε2_at_633_nm": 0.41, "colour_CIELAB": {"L*": 83, "a*": 2, "b*": 2, "C*": 3}, "sunlight_absorbed_by_an_opaque_piece_percent": 35, "daylight_through_a_10_nm_film_percent": 21, "absorption_of_a_small_sphere_in_water_um2_per_um3": {"400 to 700 nm": 16, "700 to 1350 nm": 3.7}, "mean_interband_ε2_from_800_to_2500_nm": 53}, "structure": {"cell": {"a": 7.365}, "sites": [["Ni", "24e", 0.2573, 0, 0], ["Pd", "8c", 0.25, 0.25, 0.25], ["N", "4a", 0, 0, 0]], "relaxed_in": "r²SCAN", "starting_structure": "a calculated one from the Alexandria database"}, "ground_state": {"method": "r²SCAN", "program": "dft", "energy_above_hull_meV_per_atom": 61, "magnetic_order": "ferromagnetic"}, "notes_on_the_results": {"notes": ["The mean ε₁ first rises through zero at 7.51 eV, but with an ε₂ of 2.8 that is too damped to count as a plasmon. With such a loss a zero counts only if its width is under a fifth of its energy, and this one's width is 3.47 eV. The mean ε has no plasmon up to 24 eV.", "The mean ε₂ of the transitions between bands is already over 1 at 0.3 eV, the lowest energy that is looked at, so no onset is given.", "The absorption of a small sphere of it in water has no strong, clear peak between 0.5 and 5 eV, but rises to 80 μm² per μm³ by 5 eV. The sphere's plasmon needs ε₁ near −3.5 and a small ε₂."]}, "run_times": {"this_property": ["r²SCAN single point with independent-particle optics (9 atoms, 1,024 k-points, 151 bands, k·p interpolation between the k-points, spin-polarised): 2.0 min on 4 vCPUs (AMD EPYC)."]}}